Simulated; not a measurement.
{"title": "PF₃ breaking its P–F bond, on bare tetragonal SrTiO₃(001), TiO₂-ended", "sort": "an etchant's dissociation", "process": "chemical etching, by neutral molecules or atoms in a vacuum, with no ions, light or solvent", "equation": "the surface + PF₃(g) → F (on 1 Ti) + PF₂ (on 1 O and 1 Ti)", "notation": "A star marks an atom that is bound to the rest of the solid, a dot a dangling bond, and (g) one molecule or atom in the gas.", "surface": "bare tetragonal SrTiO₃(001), TiO₂-ended.", "molecules": ["PF₃, phosphorus trifluoride"], "series": [{"series": "A molecule breaks one of its bonds on a bare surface (the surface: bare tetragonal SrTiO₃(001), TiO₂-ended)", "what_changes": "the etchant", "here": "PF₃"}, {"series": "A molecule breaks one of its bonds on a bare surface (the etchant: PF₃)", "what_changes": "the surface and its site", "here": "bare tetragonal SrTiO₃(001), TiO₂-ended"}], "method": {"slab": "The slab was cut from the bulk crystal, with 5 planes, of which the lowest 2 are held. Its back is bare and relaxed. For this record DFT relaxed all but the 40 held atoms of the slab's 104 (Sr₁₆Ti₂₄O₆₄), in a periodic cell of 11.00 by 11.00 Å at 90° (1.21 nm²) that is 25 Å high.", "dft": "Plane-wave PAW DFT, with a cutoff of 570 eV (around which the plane waves fade out), a 2×2 mesh of k-points shifted from Γ by 0.5 and 0.5 of a step, Gaussian smearing of 0.01 eV and a dipole correction. Each gas is one molecule in a box, at the same cutoff. Structures were converged on r²SCAN+rVV10's own forces, to 0.03 eV/Å unless a doubt says otherwise, by our optimiser, in which a learned potential only chooses the next point. Each energy is then a single point with a search for lower electronic states, magnetic ones included. The values in HSE06-D3(BJ), rev-vdW-DF2, RPBE and ωB97M-V are such single points on r²SCAN+rVV10's structures, and not those methods' own minima or saddles. RPBE has no dispersion term, so can put a state that dispersion binds, as it does a large adsorbed molecule, far too high.", "search": "Paths were searched with the potential PET-MAD (PET-MAD-S 1.6, learned from r²SCAN without spin), with D3(BJ) added. From 2 choices of reacting atoms it relaxed 112 poses with the bonds half made, tried to climb from 16 of them to saddles, and drove the bonds from 10 other starts, and found 22 paths, repeats included. 4 of the lowest paths were then tried in DFT. Each saddle has a negative curvature in DFT, and was followed down on both sides. A lower path, or another reaction altogether, may exist. Any barrier between the gas and the path's start wasn't searched for in DFT. Beside those counts, a second search from 40 new starts, with another learned potential, offered DFT two further paths. DFT also relaxed an adsorbed form that an earlier search had met on this surface, for this step or another. That gave the adsorbed complex. The lowest product was sought from poses of the whole gas, and then by 426 relaxations in another learned potential, with the fragments set down at random sites or as in like cases' products. DFT relaxed 5 of the forms that those searches gave. The times that are listed leave out those searches' runs on the potentials.", "zero_point_terms": "They are harmonic, from the vibrations of 13 atoms at and around the reacting bonds, with all the others held.", "warnings": "The optimiser's points go through the program's interface for dynamics, which can warn of a trajectory's energy whenever the search jumps to an unrelated structure. A real change of electronic state at a given structure shows against its single point, and is then listed as a doubt."}, "known_errors": ["This sort of step hasn't been checked against measurements. Where 17 saddles from the same search were set against experiments, mostly for small molecules on silicon and metals, r²SCAN+rVV10's energy from the gas was off by 0.38 eV on average (70% of their mean size), and too low in 16.", "In a random 44 steps with a whole barrier, a harder search from another seed moved that by a mean 0.04 eV (3%), and lowered no highest saddle by over 0.05 eV, but in two it found only a barrier 0.3 or 0.5 eV (5 or 48%) higher. Of eight with a partial or stray path, it lowered one by 1.05 eV (75% of those barriers' mean). Of 11 with no barrier, it gave a saddle in one. ", "Energies are electronic ones, extrapolated to no smearing, with no zero-point, thermal or entropy terms and no spin–orbit coupling. They hold for this slab and coverage, and the slab's size wasn't varied for this case.", "The usual search tries only some starts, at nearby pairs of sites, so for a dissociation it can miss a much easier route, such as an attack from another side or by a farther atom."], "doubts": ["This slab is the plain cut of the crystal's low-temperature form, and leaves out any reconstruction of the real face."], "reacting_bonds": {"mechanism_searched": "One P–F bond parts. The halves were drawn towards open atoms of the surface, but are free to end anywhere, or to part further.", "site_and_mechanism": "with F drawn to Ti and P to O", "bonds_to_break": ["F106–P105"], "pairs_that_the_search_drew_together": ["Ti81–F106", "O89–P105"]}, "outcome": "One saddle was found on the path.", "values": [{"quantity": "barrier", "definition": "The energy of the saddle less that of the adsorbed complex. The path itself starts 0.10 eV above the latter, and no barrier between those two was calculated.", "eV": {"r²SCAN+rVV10": 0.11, "HSE06-D3(BJ)": 0.2, "rev-vdW-DF2": 0.09, "RPBE": 0.39, "ωB97M-V": 0.07}, "agreement": "The slab's 4 methods with dispersion span 0.13 eV, or 118% of r²SCAN+rVV10's value.", "zero_point_term_to_add_eV": {"r²SCAN+rVV10": -0.03}}, {"quantity": "saddle's energy from the gas", "definition": "The energy of the saddle less that of the reactants apart. It's negative where the saddle lies below the gas's level.", "eV": {"r²SCAN+rVV10": -0.63, "HSE06-D3(BJ)": -0.64, "rev-vdW-DF2": -0.44, "RPBE": 0.41, "ωB97M-V": -0.62}, "agreement": "The slab's 4 methods with dispersion agree on the sign, and span 0.20 eV, or 32% of r²SCAN+rVV10's value. RPBE, without dispersion, has the opposite sign to r²SCAN+rVV10.", "zero_point_term_to_add_eV": {"r²SCAN+rVV10": 0.02}}, {"quantity": "reverse barrier", "definition": "The energy of the saddle less that of the path's end.", "eV": {"r²SCAN+rVV10": 1.54, "HSE06-D3(BJ)": 1.62, "rev-vdW-DF2": 1.43, "RPBE": 1.47, "ωB97M-V": 1.63}, "agreement": "The slab's 4 methods with dispersion span 0.20 eV, or 13% of r²SCAN+rVV10's value.", "zero_point_term_to_add_eV": {"r²SCAN+rVV10": -0.03}}, {"quantity": "adsorption energy", "definition": "The energy of the adsorbed complex less that of the reactants apart. It's negative where the gas binds, before it reacts. Only places near the reacting sites were searched.", "eV": {"r²SCAN+rVV10": -0.74, "HSE06-D3(BJ)": -0.84, "rev-vdW-DF2": -0.53, "RPBE": 0.02, "ωB97M-V": -0.68}, "agreement": "The slab's 4 methods with dispersion agree on the sign, and span 0.31 eV, or 42% of r²SCAN+rVV10's value.", "zero_point_term_to_add_eV": {"r²SCAN+rVV10": 0.04}}, {"quantity": "reaction energy", "definition": "The energy of the path's end less that of the reactants apart. It's negative where the step releases energy. The product is the minimum in which this path ends, and may not be the lowest.", "eV": {"r²SCAN+rVV10": -2.17, "HSE06-D3(BJ)": -2.25, "rev-vdW-DF2": -1.87, "RPBE": -1.06, "ωB97M-V": -2.25}, "agreement": "The slab's 4 methods with dispersion agree on the sign, and span 0.38 eV, or 18% of r²SCAN+rVV10's value. RPBE, without dispersion, has the same sign as r²SCAN+rVV10.", "zero_point_term_to_add_eV": {"r²SCAN+rVV10": 0.05}}], "rate_constants": {"about": "log₁₀ of rates in s⁻¹ over one saddle at one site, by harmonic transition-state theory. Each takes its method's energies, and r²SCAN+rVV10's quantum vibrations of the atoms that the zero-point terms cover, with those under 50 cm⁻¹ raised to that. The spread is that of the methods with dispersion. It isn't the whole error, since tunnelling, other paths, anharmonic motion and the other atoms' entropy are left out. None is given where a barrier is too low for the theory, or from a molecule that the method binds by under 3kT. They haven't been checked against measurements, and aren't rates of growth or etching.", "tables": [{"of": "From the gas over the saddle. It's for a free site and an ideal gas at 1 Torr, and holds while adsorbed molecules mostly desorb again. None is given where they would mostly fill the site.", "rates": [{"celsius": 250, "log10_per_second": {"r²SCAN+rVV10": null, "HSE06-D3(BJ)": null, "rev-vdW-DF2": 4.4, "RPBE": -3.9, "ωB97M-V": null}}, {"celsius": 600, "log10_per_second": {"r²SCAN+rVV10": 4.1, "HSE06-D3(BJ)": 4.2, "rev-vdW-DF2": 3.1, "RPBE": -1.9, "ωB97M-V": 4.0}, "spread_in_decades": 1.1}]}, {"of": "From the adsorbed complex over the saddle. The molecule can desorb instead, so this doesn't rank gases by how readily they react.", "rates": [{"celsius": 25, "log10_per_second": {"r²SCAN+rVV10": 10.4, "HSE06-D3(BJ)": 8.9, "rev-vdW-DF2": 10.8, "RPBE": null, "ωB97M-V": 11.1}, "spread_in_decades": 2.2}, {"celsius": 250, "log10_per_second": {"r²SCAN+rVV10": 11.0, "HSE06-D3(BJ)": 10.1, "rev-vdW-DF2": 11.2, "RPBE": null, "ωB97M-V": 11.4}, "spread_in_decades": 1.3}, {"celsius": 600, "log10_per_second": {"r²SCAN+rVV10": 11.4, "HSE06-D3(BJ)": 10.8, "rev-vdW-DF2": 11.5, "RPBE": null, "ωB97M-V": 11.6}, "spread_in_decades": 0.8}]}, {"of": "Backwards from the path's end over the saddle.", "rates": [{"celsius": 25, "log10_per_second": {"r²SCAN+rVV10": -13.2, "HSE06-D3(BJ)": -14.4, "rev-vdW-DF2": -11.2, "RPBE": -12.0, "ωB97M-V": -14.7}, "spread_in_decades": 3.5}, {"celsius": 250, "log10_per_second": {"r²SCAN+rVV10": -2.1, "HSE06-D3(BJ)": -2.8, "rev-vdW-DF2": -0.9, "RPBE": -1.4, "ωB97M-V": -2.9}, "spread_in_decades": 2.0}, {"celsius": 600, "log10_per_second": {"r²SCAN+rVV10": 3.9, "HSE06-D3(BJ)": 3.4, "rev-vdW-DF2": 4.5, "RPBE": 4.3, "ωB97M-V": 3.3}, "spread_in_decades": 1.2}]}]}, "notes": ["A separate search over sites and conformers found no product of this equation alone that lies more than 0.05 eV below this path's."], "states": {"about": "All of these are r²SCAN+rVV10's, unless a key names another method. An atom's number is its place in the cell, and a bonded neighbour is any atom within about 1.3 times the sum of the covalent radii, which at a saddle can be a mere contact. Energies count from the surface before the step, with any arriving gas far away. An imaginary wavenumber is from DFT's curvature along a direction that the optimiser's model gave, so its size is a lower limit. A slab's gap and edges are those of the whole thin slab at its k-points, surface states and underside included, so they aren't the material's own. Those points omit Γ, so they can overstate even the slab's gap, and serve only to compare states. Where a molecule has no bound empty level, its LUMO is a state of its box. The dipole is the whole cell's, and is positive where its positive end is on top.", "in_order": [{"state": "the surface before the step", "is": "a minimum", "bonded_neighbours_Å": {"Ti81": "O89 1.85, O77 1.85, O101 1.86, O97 2.04, O93 2.05", "O89": "Ti81 1.85, Ti85 2.05, Sr65 2.65, Sr69 2.70"}, "bader_charges_e": {"Ti81": 2.29, "O89": -1.25}, "gap_eV": {"r²SCAN+rVV10": 1.88, "HSE06-D3(BJ)": 3.03}, "band_edges_from_the_vacuum_eV": {"r²SCAN+rVV10": {"highest_filled": -5.64, "lowest_empty": -3.76}, "HSE06-D3(BJ)": {"highest_filled": -6.31, "lowest_empty": -3.28}}, "dipole_e_Å": 0.0}, {"state": "the arriving gas", "is": "a molecule of PF₃", "lengths_Å": {"F106–P105": 1.57}, "bonded_neighbours_Å": {"P105": "F106 1.57, F108 1.57, F107 1.57", "F106": "P105 1.57"}, "bader_charges_e": {"P105": 2.46, "F106": -0.82}, "homo_lumo_gap_eV": {"r²SCAN+rVV10": 7.1, "HSE06-D3(BJ)": 8.03}}, {"state": "the adsorbed complex", "is": "a minimum off the path, the lowest that was found with the gas whole, which may lie at another site", "energy_eV": -0.74, "lengths_Å": {"F106–P105": 1.56, "P105–Ti87": 2.63, "P105–O97": 2.52}, "bonded_neighbours_Å": {"Ti87": "O104 1.82, O94 1.84, O75 1.91, O91 2.07, O97 2.13, P105 2.63", "O97": "Ti81 1.86, Ti87 2.13, Sr71 2.63, Sr65 2.73", "P105": "F106 1.56, F107 1.56, F108 1.57, Ti87 2.63", "F106": "P105 1.56"}, "bader_charges_e": {"Ti87": 2.26, "O97": -1.25, "P105": 2.46, "F106": -0.82, "sum over the atoms from the gas": -0.01}, "gap_eV": {"r²SCAN+rVV10": 1.89, "HSE06-D3(BJ)": 3.04}, "dipole_e_Å": -0.1, "other_bonds_since_the_reactants": "Ti87–P105 formed"}, {"state": "the path's start", "is": "a minimum", "energy_eV": -0.65, "lengths_Å": {"F106–P105": 1.63, "Ti81–F106": 2.4, "O89–P105": 2.48}, "other_bonds_since_the_reactants": "Ti85–F107 formed"}, {"state": "the saddle", "is": "a saddle", "energy_eV": -0.63, "lengths_Å": {"F106–P105": 1.68, "Ti81–F106": 2.22, "O89–P105": 2.12}, "imaginary_wavenumber_per_cm": 81, "bonded_neighbours_Å": {"Ti81": "O101 1.81, O77 1.89, O93 1.90, O89 2.00, O97 2.11, F106 2.22", "O89": "Ti81 2.00, Ti85 2.08, P105 2.12, Sr65 2.55, Sr69 2.87", "P105": "F108 1.61, F106 1.68, F107 1.68, O89 2.12", "F106": "P105 1.68, Ti81 2.22"}, "bader_charges_e": {"Ti81": 2.31, "O89": -1.28, "P105": 2.31, "F106": -0.81, "sum over the atoms from the gas": -0.14}, "gap_eV": {"r²SCAN+rVV10": 1.88, "HSE06-D3(BJ)": 3.03}, "dipole_e_Å": -0.38, "other_bonds_since_the_reactants": "Ti85–F107 formed"}, {"state": "the path's end", "is": "a minimum", "energy_eV": -2.17, "lengths_Å": {"F106–P105": 2.39, "Ti81–F106": 1.83, "O89–P105": 1.58}, "bonded_neighbours_Å": {"Ti81": "O93 1.81, O101 1.84, O97 2.09, O77 2.09, O89 2.24, F106 1.83", "O89": "P105 1.58, Ti85 2.23, Ti81 2.24, Sr65 3.02, Sr69 3.12", "P105": "O89 1.58, F108 1.58, F107 1.75", "F106": "Ti81 1.83"}, "bader_charges_e": {"Ti81": 2.35, "O89": -1.53, "P105": 2.37, "F106": -0.68, "sum over the atoms from the gas": 0.06}, "gap_eV": {"r²SCAN+rVV10": 1.86, "HSE06-D3(BJ)": 3.02}, "dipole_e_Å": -0.41, "other_bonds_since_the_reactants": "Ti85–F107 formed, and Ti81–O89 parted"}]}, "structures": {"about": "Positions in Å of the reacting groups and the atoms that hold them, with the vacuum along +z. The minima and saddles are r²SCAN+rVV10's. The slab is periodic in its plane, so two bonded atoms may be printed a cell apart.", "the path's start": "Sr65 2.70 -0.01 11.95; Sr69 -0.03 2.74 11.95; O77 2.80 2.76 11.85; Ti81 2.69 2.80 13.72; Ti85 -0.11 0.00 13.73; O89 1.48 1.33 13.73; O93 4.18 4.12 13.78; O97 4.20 1.36 13.80; O101 1.42 4.11 13.75; P105 2.16 0.58 15.99; F106 2.29 2.20 16.01; F107 0.53 0.44 15.94; F108 2.19 0.49 17.57", "the saddle": "Sr65 2.70 0.00 11.96; Sr69 -0.03 2.75 11.95; O77 2.76 2.71 11.86; Ti81 2.73 2.86 13.74; Ti85 -0.13 0.00 13.75; O89 1.53 1.26 13.85; O93 4.15 4.11 13.76; O97 4.22 1.36 13.77; O101 1.40 4.09 13.73; P105 2.14 0.63 15.77; F106 2.36 2.29 15.86; F107 0.47 0.40 15.84; F108 2.14 0.60 17.38", "the path's end": "Sr65 2.71 0.02 11.96; Sr69 -0.02 2.76 11.97; O77 2.65 2.62 11.87; Ti81 2.86 2.98 13.92; Ti85 -0.20 -0.08 13.75; O89 1.42 1.33 14.34; O93 4.18 4.17 13.59; O97 4.16 1.37 13.69; O101 1.43 4.11 13.70; P105 1.46 1.06 15.90; F106 2.98 2.90 15.75; F107 0.12 -0.06 15.82; F108 0.51 2.19 16.47"}, "run_times": ["search for the step's paths with the learned potential PET-MAD and D3(BJ) (108 atoms): 1,983 s on 16 vCPUs (Intel Xeon).", "starts for a second search with the learned potential PET-MAD and D3(BJ) (108 atoms): 485 s on 8 vCPUs (AMD EPYC).", "searches for saddles and their ends with a learned potential, and not DFT (108 atoms): 89 s on one shared H100.", "single points on a second search's paths with the learned potential PET-MAD and D3(BJ) (108 atoms): 159 s on 4 vCPUs (AMD EPYC).", "r²SCAN+rVV10 relaxation, with the learned potential PET-MAD choosing the steps, 10 runs (104 to 108 atoms): 133 to 393 s each on 16 vCPUs (AMD EPYC 9755, Intel Xeon, Intel Xeon 6975P-C, Intel Xeon Platinum 8488C).", "r²SCAN+rVV10 single point, with a search for lower electronic states, 13 runs (104 to 108 atoms): 174 to 1,446 s each on 16 vCPUs (AMD EPYC, AMD EPYC 9755, Intel Xeon, Intel Xeon 6975P-C, Intel Xeon Platinum 8488C).", "r²SCAN+rVV10 relaxation of a molecule in the DFT code, with the learned potential PET-MAD choosing the steps (4 atoms): 31 s on 8 vCPUs (AMD EPYC).", "r²SCAN+rVV10 single point of a molecule in the DFT code, with a search for lower electronic states (4 atoms): 29 s on 8 vCPUs (AMD EPYC).", "r²SCAN+rVV10 search for saddles and their ends in the DFT code, with the learned potential PET-MAD choosing the steps, 3 runs (108 atoms): 2,300 to 3,061 s each on 16 vCPUs (AMD EPYC, Intel Xeon).", "rev-vdW-DF2 single point of a molecule in the DFT code, with a search for lower electronic states (4 atoms): 20 s on 8 vCPUs (AMD EPYC).", "RPBE single point of a molecule in the DFT code, with a search for lower electronic states (4 atoms): 9 s on 8 vCPUs (AMD EPYC).", "HSE06-D3(BJ) single point of a molecule in the DFT code, with a search for lower electronic states (4 atoms): 22 s on 8 vCPUs (AMD EPYC).", "ωB97M-V single point of a molecule in the DFT code, with a search for lower electronic states (4 atoms): 47 s on 8 vCPUs (AMD EPYC).", "rev-vdW-DF2 single point, with a search for lower electronic states (104 atoms): 142 s on 16 vCPUs (AMD EPYC).", "RPBE single point, with a search for lower electronic states (104 atoms): 111 s on 16 vCPUs (AMD EPYC).", "HSE06-D3(BJ) single point, with a search for lower electronic states (104 atoms): 1,030 s on 16 vCPUs (Intel Xeon).", "ωB97M-V single point, with a search for lower electronic states (104 atoms): 4,583 s on 16 vCPUs (Intel Xeon).", "rev-vdW-DF2 single points on 3 structures in the DFT code, with a search for lower electronic states (108 atoms): 602 s on 16 vCPUs (Intel Xeon 6975P-C).", "RPBE single points on 3 structures in the DFT code, with a search for lower electronic states (108 atoms): 582 s on 16 vCPUs (AMD EPYC 9755).", "HSE06-D3(BJ) single points on 3 structures in the DFT code, with a search for lower electronic states (108 atoms): 98 s on one H100.", "ωB97M-V single points on 3 structures in the DFT code, with a search for lower electronic states (108 atoms): 277 s on one H100.", "r²SCAN+rVV10 force constants by finite differences in the DFT code, 4 runs (104 to 108 atoms): 1,090 to 4,378 s each on 16 vCPUs (Intel Xeon, Intel Xeon 6975P-C).", "r²SCAN+rVV10 force constants by finite differences in the DFT code (4 atoms): 97 s on 8 vCPUs (AMD EPYC)."]}